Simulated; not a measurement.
{"formula": "CoPd3", "space_group": "P4/mmm", "property": "electric field gradients and quadrupole couplings", "method": {"name": "r²SCAN", "program": "our DFT code", "known_error": "In our tests on 74 crystals, none a known magnet or with a U, 83 quadrupole couplings lay typically 10% from the measured ones, but small ones can be far off, and in four salts with nearly degenerate d orbitals Fe's Mössbauer splittings were mostly 1.6 to 3 times too large."}, "notes": ["The gradients are for atoms at rest. Vzz is the tensor's principal value of largest size. A coupling is the size of eQVzz/h, for the isotope's tabulated quadrupole moment Q (Stone, IAEA, INDC(NDS)-0833, 2021). A site's number counts its element's sites in the structure's order.", "The gradients are those of the magnetic state, whose order, uneven filling of the orbitals or slight distortion can give a site a gradient or an asymmetry that the structure's symmetry forbids. Where it makes a site's atoms differ, the largest is given. An NQR line leaves out the hyperfine field of that order, which would split it.", "The remaining notes are on the crystal's structure and ground state.", "r²SCAN puts the magnetic metals Cr, Fe and Co too low in energy beside many of their compounds, so one that has been made can seem unstable, most of all where that element is among its competing phases.", "r²SCAN can give a metal moments that are too large, or that the real one lacks, and can choose the wrong order."], "caution": "Some of these results are doubtful; see the notes after them.", "values": {"sites": {"Co": {"Vzz_1e21_V_per_m2": -4.89, "asymmetry": 0.0, "Vzz_axis": "along c", "isotope": "59Co", "quadrupole_coupling_size_MHz": 49.7, "highest_NQR_line_MHz": 10.6}, "Pd1": {"Vzz_1e21_V_per_m2": -2.35, "asymmetry": 0.0, "isotope": "105Pd", "quadrupole_coupling_size_MHz": 37.5, "highest_NQR_line_MHz": 11.2}, "Pd2": {"Vzz_1e21_V_per_m2": 2.73, "asymmetry": 0.0, "isotope": "105Pd", "quadrupole_coupling_size_MHz": 43.5, "highest_NQR_line_MHz": 13.1}}}, "structure": {"cell": {"a": 2.708, "c": 7.674}, "sites": [["Co", "1a", 0, 0, 0], ["Pd", "1b", 0, 0, 0.5], ["Pd", "2h", 0.5, 0.5, 0.2317]], "relaxed_in": "r²SCAN", "starting_structure": "a calculated one from the Alexandria database"}, "ground_state": {"method": "r²SCAN", "program": "our DFT code", "energy_above_hull_meV_per_atom": 4, "magnetic_order": "ferromagnetic", "kind_of_order_is_decided_in_this_method": false}, "notes_on_the_results": {"notes": ["By Löwdin's projections, Co's d orbitals hold 7.57 electrons, and dxy + dx²−y² − (dxz + dyz)/2 − dz² is −0.14, with z along the axis of Vzz. These counts move charge from anions to cations, so they compare only between sites with like neighbours, and to about 0.03 electron. A positive imbalance makes Vzz more positive, but uneven p orbitals, which aren't counted, often outweigh it.", "The gradient at Pd1 and Pd2 is what is left of large parts that cancel. In our repeats of gradients over 0.3 × 10²¹ V/m² that passed our other checks, our DFT code's and VASP's sizes differed by over a quarter at 3 of 36 sites of Pd and 12 of 55 of Pt.", "At Pd1 and Pd2, a coarser mesh of k-points may change the gradient by up to a quarter, or by 0.04 × 10²¹ V/m² where it is small.", "The remaining notes are on the crystal's structure and ground state.", "The magnetic order is undecided, since the lowest states are too close to rank with confidence."]}, "run_times": {"this_property": ["Our DFT code, r²SCAN single point with electric field gradients, 2 runs (4 atoms, spin-polarised): 35 s (6,776 k-points) and 1.7 min (17,640 k-points) on 16 vCPUs (AMD EPYC).", "Our DFT code, r²SCAN single point (4 atoms, 3,468 k-points, spin-polarised): 92 s on 4 vCPUs (AMD EPYC).", "Together these used 43 vCPU-minutes."]}}